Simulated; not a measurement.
{"formula": "Zr2Au4Al3", "space_group": "Cmce", "property": "Mössbauer parameters", "of": {"nucleus": "197Au"}, "method": {"name": "r²SCAN", "program": "dft", "known_error": "Those of linear gold(I) were 11 to 38% too small, and those of square-planar gold(III) up to 1.9 mm/s off, most of all where the measured one is near zero. These runs use the DFT code's usual PAW data, as the ground state did."}, "notes": ["The hyperfine field rests on the calculated magnetic order, leaves out its orbital and dipolar parts, which can be as large, and isn't given as a value. It has hardly been tested at this nucleus, and may be several times off.", "Spin–orbit coupling is left out, which can move the gradients at and beside Au. In our tests it moved some heavy elements' by next to nothing, and Bi's in Bi₂Se₃ by over half.", "The gradients are those of the magnetic state, whose order, uneven filling of the orbitals or slight distortion can give a site a gradient or an asymmetry that the structure's symmetry forbids.", "The line was fitted to shifts from −1.47 to +2.45 mm/s, so one outside that range may be further off."], "caution": "The crystal's structure or ground state is in some doubt; see the notes after the results.", "values": {"sites": {"Au1": {"isomer_shift_mm_per_s": null, "quadrupole_splitting_mm_per_s": 1.39, "Vzz_1e21_V_per_m2": 11.9, "asymmetry": 0.78, "Vzz_axis": "at 33° to its shortest bond (to Al)", "contact_hyperfine_field_T": null}, "Au2": {"isomer_shift_mm_per_s": null, "quadrupole_splitting_mm_per_s": -1.1, "Vzz_1e21_V_per_m2": -9.51, "asymmetry": 0.77, "Vzz_axis": "at 67° to its shortest bond (to Al)", "contact_hyperfine_field_T": null}}}, "structure": {"cell": {"a": 5.695, "b": 15.099, "c": 7.465}, "sites": [["Zr", "8f", 0, 0.1006, 0.3951], ["Au", "8e", 0.25, 0.4371, 0.25], ["Au", "8f", 0, 0.1758, 0.0217], ["Al", "4a", 0, 0, 0], ["Al", "8e", 0.25, 0.263, 0.25]], "relaxed_in": "r²SCAN", "starting_structure": "a calculated one from the Alexandria database"}, "ground_state": {"method": "r²SCAN", "program": "dft", "energy_above_hull_meV_per_atom": 38, "magnetic_order": "ferromagnetic", "kind_of_order_is_decided_in_this_method": false}, "notes_on_the_results": {"notes": ["The parameters are for atoms at rest. Velocities are for the γ ray of 77.3 keV. The splitting has the sign of eQVzz, for the ground level's tabulated quadrupole moment Q of +547 mb (Stone, IAEA, INDC(NDS)-0833, 2021). A site's number counts its element's sites in the structure's order.", "At Au1 the isomer shift comes out as +4.04 mm/s.", "At Au1 the calculation gives a contact hyperfine field of −17.9 T, counted as positive along the crystal's net spin moment.", "At Au2 the isomer shift comes out as +4.12 mm/s.", "At Au2 the calculation gives a contact hyperfine field of −16.1 T, counted as positive along the crystal's net spin moment.", "By Löwdin's projections in the DFT code, Au1's d orbitals hold 9.57 electrons, and dxy + dx²−y² − (dxz + dyz)/2 − dz² is −0.01, with z along the axis of Vzz; Au2's d orbitals hold 9.54 electrons, and dxy + dx²−y² − (dxz + dyz)/2 − dz² is +0.03, with z along the axis of Vzz. These counts move charge from anions to cations, so they compare only between sites with like neighbours, and to about 0.03 electron. A positive imbalance makes Vzz more positive, but uneven p orbitals, which aren't counted, often outweigh it.", "The isomer shift is against a source in Pt, from the density at the nucleus by a straight line that is fitted to the measured shifts of 12 sites. It misses those by nearly a fifth of their range, so the shift isn't given as a value.", "The remaining notes are on the crystal's structure and ground state.", "The magnetic order is undecided, since the lowest states are too close to rank with confidence. DFT often gives a metal weak moments that the real one lacks, so this one's may not be real."]}, "run_times": {"this_property": ["r²SCAN single point with electric field gradients (18 atoms, 672 k-points, spin-polarised): 1.8 min on 16 vCPUs (Intel Xeon).", "r²SCAN single point with electric field gradients on a coarser k-mesh as a check (18 atoms, 320 k-points, spin-polarised): 3.6 min on 16 vCPUs (Intel Xeon).", "r²SCAN single point (18 atoms, 320 k-points, spin-polarised): 72 s on 16 vCPUs (Intel Xeon).", "Together these used 1.7 vCPU-hours."]}}